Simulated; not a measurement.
{"formula": "Li2UMo2O10", "space_group": "P-1", "property": "refractive index and optical absorption", "method": {"name": "r²SCAN with spin–orbit coupling, by independent particles, with the shift that would give HSE06's gap without the coupling, and without excitons, local fields or phonons", "program": "dft", "known_error": "In our tests it missed 15 measured gaps of compounds of Tl, Pb or Bi by 0.4 eV on average, mostly too low, and eight refractive indices were 4% too high."}, "notes": ["Each transition is smeared by 0.1 eV, which limits how well an onset is placed.", "The onsets share the error of HSE06's gap.", "The remaining notes are on the crystal's structure and ground state.", "Where empty 5f levels set the gap, that in r²SCAN can be far narrower than a hybrid functional's, and we haven't tested it against measurement.", "With spin–orbit coupling a gap in r²SCAN is usually too narrow, so it needn't be nearer the real one than the gap without."], "caution": "Some of these results are doubtful; see the notes after them.", "structure": {"cell": {"a": 5.391, "b": 5.814, "c": 8.241, "alpha": 108.1, "beta": 100.44, "gamma": 104.6}, "sites": [["Li", "2i", 0.4768, 0.2148, 0.4263], ["U", "1a", 0, 0, 0], ["Mo", "2i", 0.0813, 0.3459, 0.6949], ["O", "2i", 0.0235, 0.6256, 0.8243], ["O", "2i", 0.2085, 0.2072, 0.8439], ["O", "2i", 0.2215, 0.8724, 0.4555], ["O", "2i", 0.3043, 0.4316, 0.5777], ["O", "2i", 0.31, 0.061, 0.1593]], "relaxed_in": "r²SCAN", "starting_structure": "a measured one from the Crystallography Open Database"}, "values": {"refractive_index_at_long_wavelengths": 1.88, "electronic_permittivity": 3.53, "refractive_index_at_589_nm": 1.92, "refractive_index_at_589_nm_by_polarisation": {"at 16° from a": 1.88, "at 33° from b": 1.92, "at 18° from c": 1.95}, "birefringence_at_long_wavelengths": 0.062, "birefringence_at_589_nm": 0.066, "abbe_number": 31, "onset_of_direct_absorption_at_1_per_μm_eV": 4.75, "onset_above_band_gap_eV": 0.44, "onset_of_direct_absorption_at_10_per_μm_eV": 4.99, "direct_absorption_at_589_nm_per_μm": 0, "efficiency_of_an_ideal_solar_cell_0.5_μm_thick_by_direct_absorption_percent": 0.0}, "ground_state": {"method": "r²SCAN", "program": "dft", "energy_above_hull_meV_per_atom": 0, "magnetic_order": "none"}, "notes_on_the_results": {"notes": ["Every transition is moved up by 1.81 eV, which without the coupling would make the least direct gap 4.63 eV, as in HSE06. The coupling narrows r²SCAN's least direct gap by 0.29 eV, to 2.54 eV, which the shift makes 4.34 eV. It narrows r²SCAN's band gap by 0.30 eV, and the same change turns the 4.62 eV in HSE06 into 4.31 eV.", "Direct absorption that is under 1 per μm, but can still matter in a thick piece, begins at the least direct gap of 4.34 eV.", "Some polarisation reaches 1 per μm at 4.34 eV, and at 4.88 eV all of them do, a spread of 0.54 eV. The first polarisation lies at 4° from b and the last at 20° from a, 74° apart. In between, the strongest absorption falls back to 0.70 per μm, at 4.68 eV.", "Up to 11 eV, the mean ε₂, smoothed, has peaks of 1.5 at 5.3 eV, 5.4 at 7.1 eV and 4.7 at 9.2 eV.", "Without the coupling, by the same functional and shift, absorption would reach 1 per μm at 4.87 eV, which is 0.25 eV above its band gap of 4.62 eV; the spread between polarisations would be 0.26 eV; the index at 589 nm would be 1.92; the Abbe number would be 31.4; a film's efficiency would be 0.0%.", "With an empty 5f shell, the real absorption can begin far under HSE06's gap. UO₃'s begins about 1 eV under it (Wei et al., Chem. Sci. 16, 6744, 2025), and uranyl salts absorb from 2.5 eV (Skrodzki et al., Sci. Rep. 8, 11629, 2018), though our HSE06 gives UO₂F₂ a gap of 5.0 eV. r²SCAN misplaces the f levels of uranium, so the transitions from or to them are unreliable.", "A uranyl group also absorbs light from about 2.5 eV (Skrodzki et al., 2018, Sci. Rep. 8, 11629), by an excitation within the group, which a band gap leaves out."]}, "run_times": {"this_property": ["r²SCAN single point (15 atoms, 60 k-points): 13 s on 4 vCPUs (AMD EPYC).", "HSE06 single point with band energies (15 atoms, 60 k-points, bands at 8 k-points): 2.9 min on 16 vCPUs (AMD EPYC).", "r²SCAN+SOC single point with band energies (15 atoms, 60 k-points, with a search for the band edges over many further k-points): 4.1 min on 16 vCPUs (AMD EPYC).", "r²SCAN+SOC single point with independent-particle optics (15 atoms, 120 k-points, 960-point k-mesh for the optics, 140 empty bands): 19 min on 32 vCPUs (AMD EPYC).", "r²SCAN single point with independent-particle optics (15 atoms, 120 k-points, 960-point k-mesh for the optics, 70 empty bands): 2.9 min on 16 vCPUs (Intel Xeon).", "r²SCAN single point with independent-particle optics (15 atoms, 72 k-points, 70 empty bands): 4.9 min on 4 vCPUs (AMD EPYC).", "Together these used 13 vCPU-hours."]}}